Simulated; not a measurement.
{"formula": "AgTeSe2", "space_group": "P4/mmm", "property": "Bader charges", "method": {"name": "r²SCAN+rVV10, with Bader's analysis of the density", "program": "our DFT code", "known_error": "In our tests on over 100 crystals, our DFT code's and VASP's mean charges of an element differed by 0.01 e in the median, and by about 0.3 e at most, in perchlorates, where our DFT code's match a calculation with all the electrons."}, "notes": ["Sites are numbered by element in the order of the structure's list, and are given only where an element's atoms differ by 0.05 e or more.", "A Bader charge is not an oxidation state: in a salt it's usually smaller, and in an alloy it also counts how the atoms share the space.", "Our own script averages the atoms' charges, and gives any maximum of the density on a bond between two like atoms of a non-metal or metalloid to those atoms.", "Electrons between the atoms, as in an electride, count as an atom's unless the density has a maximum there.", "The values leave out spin–orbit coupling."], "structure": {"cell": {"a": 4.062, "c": 5.681}, "sites": [["Ag", "1a", 0, 0, 0], ["Te", "1d", 0.5, 0.5, 0.5], ["Se", "1b", 0, 0, 0.5], ["Se", "1c", 0.5, 0.5, 0]], "relaxed_in": "r²SCAN+rVV10", "starting_structure": "a calculated one from the Alexandria database"}, "values": {"mean_charges_e": {"Ag": 0.4, "Te": 0.47, "Se": -0.44}, "charges_of_unlike_sites_e": {"Se1": -0.38, "Se2": -0.5}, "mean_basin_volumes_Å3": {"Ag": 19.5, "Te": 25.0, "Se": 24.6}}, "ground_state": {"method": "r²SCAN+rVV10", "program": "our DFT code", "energy_above_hull_meV_per_atom": 30, "magnetic_order": "none"}, "notes_on_the_results": {"notes": ["The remaining notes are on the crystal's structure and ground state.", "The crystal's relaxation began in space group P4mm with 4 atoms in the primitive cell, and ended within 0.03 Å of the higher symmetry of space group P4/mmm."]}, "run_times": {"this_property": ["Our DFT code, r²SCAN+rVV10 single point with Bader charges (4 atoms, 2,268 k-points): 33 s on 4 vCPUs (AMD EPYC)."]}}